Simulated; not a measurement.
{"formula": "C7H13NO4", "space_group": "Pc", "property": "band gap", "method": {"name": "HSE06, without phonons or spin–orbit coupling, but for the values that name the coupling", "program": "dft", "known_error": "In our tests on crystals of molecules or rare-gas atoms, HSE06's gap was 2 to 4.6 eV narrower than our G₀W₀'s and 3.8 narrower than one measured band gap, though 0.3 above one edge of absorption."}, "notes": ["Coordinates of k are in the reciprocal axes of the conventional cell."], "values": {"band_gap_eV": 6.61, "gap_type": "direct", "valence_top_at": "zone-boundary point k = (0, 0.5, 0)", "conduction_bottom_at": "zone-boundary point k = (0, 0.5, 0)", "least_direct_gap_eV": 6.61, "band_gap_with_spin_orbit_eV": 6.61}, "structure": {"cell": {"a": 7.155, "b": 6.902, "c": 8.997, "beta": 118.18}, "sites": [["C", "2a", 0, 0.0335, 0], ["C", "2a", 0.1093, 0.226, 0.0779], ["C", "2a", 0.2724, 0.201, 0.5507], ["C", "2a", 0.3072, 0.2677, 0.0593], ["C", "2a", 0.4588, 0.0966, 0.1122], ["C", "2a", 0.7065, 0.3828, 0.5109], ["C", "2a", 0.8528, 0.4489, 0.0897], ["H", "2a", 0.1581, 0.2148, 0.2123], ["H", "2a", 0.1927, 0.3016, 0.4457], ["H", "2a", 0.2082, 0.2184, 0.8172], ["H", "2a", 0.3915, 0.2751, 0.6641], ["H", "2a", 0.3905, 0.3897, 0.142], ["H", "2a", 0.5, 0.0502, 0.2406], ["H", "2a", 0.6028, 0.1392, 0.1076], ["H", "2a", 0.5435, 0.435, 0.4609], ["H", "2a", 0.7276, 0.3161, 0.4103], ["H", "2a", 0.7335, 0.2761, 0.6085], ["H", "2a", 0.8502, 0.0265, 0.0046], ["H", "2a", 0.9428, 0.4568, 0.9056], ["H", "2a", 0.966, 0.0171, 0.8683], ["O", "2a", 0.127, 0.1228, 0.6004], ["O", "2a", 0.2542, 0.3291, 0.8936], ["O", "2a", 0.3647, 0.0595, 0.4954], ["O", "2a", 0.8679, 0.3701, 0.219], ["N", "2a", 0.9615, 0.3861, 0.0116]], "relaxed_in": "r²SCAN+rVV10", "starting_structure": "a measured one from the Crystallography Open Database"}, "ground_state": {"method": "r²SCAN+rVV10", "program": "dft", "energy_above_hull_meV_per_atom": 185, "band_gap_eV": 5.45, "magnetic_order": "none"}, "notes_on_the_results": {"notes": ["Spin–orbit coupling doesn't change the gap in r²SCAN on this structure, and so is taken not to change HSE06's.", "The remaining notes are on the crystal's structure and ground state.", "Its volume ends 8% smaller than in the measured structure from which it began. The calculation leaves out thermal and zero-point expansion."]}, "run_times": {"this_property": ["HSE06 single point with band energies (50 atoms, 20 k-points, bands at 8 k-points): 51 s on 16 vCPUs (Intel Xeon).", "r²SCAN single point (50 atoms, 24 k-points): 29 s on 4 vCPUs (Intel Xeon).", "r²SCAN single point (50 atoms, 96 k-points): 15 s on 16 vCPUs (Intel Xeon).", "r²SCAN single point with band energies, 3 runs (50 atoms, 24 k-points): from 16 s (bands at 19 k-points) to 35 s (bands at 84 k-points) on 16 vCPUs (Intel Xeon), summing to 72 s.", "r²SCAN+SOC single point with band energies (50 atoms, 24 k-points, with a search for the band edges over many further k-points): 2.6 min on 16 vCPUs (Intel Xeon).", "Together these used 81 vCPU-minutes.", "Of these, the runs added for a study of the band edges with spin–orbit coupling (methods run: r²SCAN, r²SCAN+SOC) used 68 vCPU-minutes.", "A calculation may also rest on runs that weren't added for it."]}}